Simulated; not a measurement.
{"formula": "Fe5CoAl6", "space_group": "P2/m", "property": "surface energy and work function", "of": {"face": "(0 1 0)", "terminations": ["3 Al, with Fe2Co at 1.47 Å beneath it as cut", "3 Fe, with 3 Al at 1.53 Å beneath it as cut"]}, "method": {"name": "r²SCAN on a slab", "program": "dft", "known_error": "In our r²SCAN tests on four faces of Fe and Ni, work functions were 0.25 to 1.0 eV too low, and Fe's mean surface energy matched measurement; other magnets' are untested."}, "notes": ["The slab was started in the crystal's magnetic order, and no other was tried at the face.", "The surface stress is rough: in our test on one face of a metal, it went from 0.8 to 1.9 N/m with the mesh and the thickness.", "The moments are sizes, for each element's outermost atoms, however deep those lie. Each is within a sphere whose radius is about 0.4 of its atom's shortest bond, so a change in that bond at the face changes the value by that alone.", "The cut breaks 48.6 Fe–Al (2.49 to 2.58 Å) and 8.1 Fe–Fe (3.00 Å) bonds per nm², for the two new faces together.", "The slab's two sides differ, so its energy and stress are their means, and any pair of numbers is in the order of the terminations.", "The slab is bare and stoichiometric. A learned potential (PET-OMat) chose its cut and starting positions, from which r²SCAN relaxed it, with its middle held. A reconstruction may have been missed, and no other thickness was tried.", "The remaining notes are on the crystal's structure and ground state.", "r²SCAN puts the magnetic metals Cr, Fe and Co too low in energy beside many of their compounds, so one that has been made can seem unstable, most of all where that element is among its competing phases.", "r²SCAN can give a metal moments that are too large, or that the real one lacks, and can choose the wrong order."], "caution": "The crystal's structure or ground state is in some doubt; see the notes after the results.", "structure": {"cell": {"a": 4.063, "b": 5.989, "c": 6.256, "beta": 103.55}, "sites": [["Fe", "1a", 0, 0, 0], ["Fe", "2m", 0.3486, 0, 0.6621], ["Fe", "2n", 0.3534, 0.5, 0.6525], ["Co", "1b", 0, 0.5, 0], ["Al", "2j", 0.5, 0.2604, 0], ["Al", "4o", 0.146, 0.253, 0.3243]], "relaxed_in": "r²SCAN", "starting_structure": "a calculated one from the Alexandria database", "slab": {"atoms": 48, "thickness_A": 12.0, "surface_cell": {"a": 6.61, "b": 8.13, "gamma": 66.9}}}, "values": {"mean_surface_energy_J_per_m2": 2.24, "work_function_eV": [3.31, 4.23], "mean_tensile_surface_stress_averaged_over_directions_N_per_m": 1.3, "outer_atoms_move_out_from_slab_middle_A": [{"Al": -0.19}, {"Fe": 0.09}], "moment_within_spheres_of_topmost_atoms_μB": [{"Fe": 1.49}, {"Fe": 2.95}], "their_moment_within_spheres_in_the_crystal_μB": [{"Fe": 2.13}, {"Fe": 2.22}]}, "ground_state": {"method": "r²SCAN", "program": "dft", "energy_above_hull_meV_per_atom": 48, "magnetic_order": "antiferromagnetic", "kind_of_order_is_decided_in_this_method": false}, "notes_on_the_results": {"notes": ["The remaining notes are on the crystal's structure and ground state.", "The crystal's relaxation began in space group Cmmm with 12 atoms in the primitive cell, and didn't keep that symmetry.", "Another structure of this formula, one from Alexandria in space group Cmmm, lies 22 meV per atom below the crystal.", "The magnetic order is undecided, since a last start reached a state below the one that is given, and no other orders were tried there.", "Relaxed from the opposed order's symmetrised structure and larger moments, the crystal reaches a state with parallel spins that lies 3.0 meV per Fe below the state that is given."]}, "run_times": {"this_property": ["The learned potential PET-OMat, first guess at the structure, which DFT may not use (24 atoms): 9 s on 4 vCPUs (AMD EPYC).", "The learned potential PET-OMat, screening and relaxations of candidate slabs, 4 runs: from 68 s (at most 96 atoms, 1 face) to 6.3 min (at most 96 atoms, 11 faces) on 16 vCPUs (AMD EPYC), summing to 11 min.", "r²SCAN relaxation in a fixed cell, 5 runs (spin-polarised, cell with vacuum): from 1.9 min (48 atoms, 30 k-points, 7 steps) to 12 min (72 atoms, 25 k-points, 7 steps) on 16 vCPUs (AMD EPYC), summing to 33 min.", "r²SCAN single point, 8 runs (spin-polarised): from 57 s (24 atoms, 693 k-points) to 7.6 min (72 atoms, 49 k-points, cell with vacuum) on 16 vCPUs (AMD EPYC), summing to 28 min.", "Together these used 19 vCPU-hours.", "These runs were for 5 cuts of its faces together."]}}